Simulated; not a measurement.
{"material": "amorphous Sb₃₇Ge₁₈Te₄₅", "family": "selector and phase-change alloys", "design": {"base": "Te", "second": "Sb", "second_percent": 37, "third": "Ge", "third_percent": 18, "fourth": null, "fourth_percent": 0}, "nominal_atomic_percent": {"Ge": 18.0, "Sb": 37.0, "Te": 45.0}, "method": "One cell of this glass, which learned potentials quenched from the melt and DFT then relaxed. One cell's values scatter about the glass's. The melts were cooled under a load, which was chosen to bring six trial glasses near their measured densities. So fast a quench leaves more disorder than a real glass has, and the composition may really crystallise or unmix. VASP then calculated the cells in r²SCAN+rVV10 at one k-point, without spin. A cell counts as relaxed if no force is over 0.15 eV/Å. A learned potential proposes how the ions follow a strain or a field, and directions in which it slides are pinned. That can leave one cell's modulus a fifth too high. The moduli are Voigt's averages, an upper bound. Neighbours are counted within 0.4 Å of the sum of their covalent radii but not across four-membered rings, and their means are over the atoms. The mean bond length averages each kind of bond's median. The formation energy is from the elements' crystals and molecules, whose runs had their own cutoff and k-meshes, with no correction. The electrons' responses are plain r²SCAN's. The spectrum is of independent electrons on a finer mesh, with the empty bands raised by HSE06's shift. Tauc's line is fitted where α is 100,000 to 400,000 per cm. The index is at 1550 nm, from that spectrum alone. The index leaves out the defects' absorption, below the Tauc gap or under 0.25 eV in r²SCAN. A nearly gapless cell's index can be a fifth from the others'.", "check_against_measurements": {"summary": "Against measurements on chalcogenide films and glasses, this method's mean error, and its root-mean-square error in a change, were: density 3% low and 4% (32 cases, and 1 with no value); Young's modulus 14% low and 20% (32 cases); index 7% high and 11% (18 cases); dielectric constant κ 4% high and 24% (8 cases, and 2 with no value); Tauc gap 22% low and 29% (27 cases). Over amorphous materials of all sorts, they were 1% high and 2% for 50 bond lengths, and 1% high and 13% for 53 coordination numbers. Between like materials the Tauc gap did no better than predicting no change. There were too few cases to judge dielectric constant κ. No formation energy or thermal conductivity was compared.", "properties": {"density": {"bar": "met", "least_change_taken_as_resolved": "10%"}, "Young's modulus": {"bar": "missed, with an error in a change of 20%, against a bar of 13% and 44% for predicting no change", "least_change_taken_as_resolved": "22%"}, "refractive index": {"bar": "missed, with an error in a change of 11%, against a bar of 3.5% and 22% for predicting no change", "least_change_taken_as_resolved": "13%"}, "mean bond length": {"bar": "missed, with an error in a change of 2.7% among films, against a bar of 2% and 22% for predicting no change", "least_change_taken_as_resolved": "4%"}, "mean coordination number": {"bar": "missed, with an error in a change of 13% (15% among films), against a bar of 10% and 69% for predicting no change", "least_change_taken_as_resolved": "17%"}}, "failed": {"Tauc gap, between like materials": "an error in a change of 29%, against a bar of 9% and 24% for predicting no change"}}, "atoms_in_the_cell": {"Ge": 18, "Sb": 36, "Te": 44}, "density_g_per_cm3": 5.751, "youngs_modulus_gpa": 23.633, "mean_coordination": 2.878, "mean_bond_length_angstrom": 2.81, "formation_energy_ev_per_atom": 0.041, "bulk_modulus_gpa": 18.947, "shear_modulus_gpa": 9.145, "failures": [], "structure_from_the_learned_potential": {"cubic_cell_side_angstrom": 14.698, "positions_angstrom": {"Ge": [[7.668, 14.069, 6.459], [3.087, 3.063, 8.999], [4.694, 13.658, 0.924], [13.345, 10.687, 5.523], [10.463, 0.561, 3.431], [14.139, 6.889, 12.553], [11.566, 11.193, 2.05], [4.403, 9.988, 14.153], [0.905, 12.156, 14.242], [4.865, 6.457, 0.539], [5.513, 5.331, 4.023], [0.275, 5.162, 14.083], [10.173, 6.032, 0.373], [10.245, 1.662, 7.607], [12.174, 4.822, 1.17], [0.012, 13.074, 4.465], [2.042, 5.313, 5.918], [12.809, 5.735, 10.816]], "Sb": [[8.405, 9.54, 13.951], [8.2, 12.74, 1.544], [4.547, 8.668, 8.874], [0.642, 13.292, 10.665], [13.902, 2.794, 4.055], [11.244, 5.495, 7.257], [6.129, 5.12, 7.916], [11.164, 3.616, 11.288], [6.829, 4.824, 1.721], [13.476, 3.524, 7.56], [13.957, 12.357, 1.895], [5.481, 1.848, 8.97], [5.038, 8.837, 5.923], [6.447, 1.752, 2.466], [12.871, 0.248, 13.031], [4.533, 1.572, 0.235], [1.357, 2.949, 11.042], [13.19, 10.854, 8.185], [8.155, 9.163, 2.102], [1.21, 10.461, 11.12], [10.62, 13.385, 10.167], [1.996, 7.318, 11.744], [10.437, 7.678, 12.998], [3.265, 5.655, 8.277], [9.281, 9.986, 8.035], [3.163, 12.298, 7.857], [5.557, 11.343, 9.152], [7.806, 5.594, 11.76], [12.089, 8.589, 2.52], [9.028, 6.46, 2.718], [2.668, 4.689, 12.992], [0.508, 1.671, 1.569], [0.254, 5.084, 9.453], [6.545, 0.825, 12.733], [0.857, 9.07, 5.301], [2.306, 2.852, 4.869]], "Te": [[9.982, 0.334, 12.475], [14.53, 5.674, 1.923], [13.054, 3.318, 13.864], [8.581, 1.749, 5.303], [6.201, 7.527, 13.122], [8.4, 0.213, 8.998], [2.892, 3.548, 1.913], [4.964, 14.614, 6.79], [9.089, 11.015, 10.686], [12.632, 1.739, 9.749], [1.367, 0.03, 13.715], [1.959, 14.641, 3.291], [14.344, 6.323, 5.734], [1.588, 9.709, 8.421], [8.749, 0.834, 1.033], [6.403, 12.777, 13.749], [7.192, 7.448, 9.289], [3.021, 11.647, 1.211], [10.032, 12.411, 3.827], [11.714, 7.449, 9.2], [5.674, 3.837, 11.466], [11.248, 3.553, 3.246], [0.18, 9.389, 2.513], [13.028, 12.314, 12.03], [5.891, 13.539, 3.275], [10.456, 11.719, 14.44], [7.037, 10.961, 6.534], [4.509, 0.094, 10.917], [3.776, 11.314, 11.77], [7.164, 6.548, 5.702], [9.406, 3.991, 8.831], [12.537, 0.077, 1.182], [5.11, 3.091, 5.391], [5.426, 8.623, 2.161], [12.889, 8.878, 13.689], [11.52, 8.701, 5.245], [3.251, 11.232, 5.24], [1.604, 1.596, 7.439], [2.238, 8.354, 14.368], [12.923, 0.35, 5.1], [8.875, 4.005, 14.064], [3.277, 6.811, 4.172], [14.26, 13.435, 8.059], [10.804, 12.229, 7.237]]}}, "structure_relaxed_by_dft": {"cubic_cell_side_angstrom": 14.834, "positions_angstrom": {"Ge": [[7.646, 14.165, 6.263], [3.134, 3.165, 9.114], [4.628, 13.862, 1.217], [13.303, 10.68, 5.483], [10.684, 0.593, 3.49], [14.186, 7.036, 12.578], [11.666, 11.411, 2.067], [4.503, 10.16, 14.122], [0.886, 12.081, 14.355], [4.883, 6.519, 0.41], [5.514, 5.433, 4.126], [0.207, 5.271, 14.071], [10.347, 6.181, 0.503], [10.341, 1.527, 7.688], [12.397, 4.946, 1.26], [0.021, 13.105, 4.488], [2.067, 5.431, 6.034], [12.758, 5.707, 11.007]], "Sb": [[8.567, 9.741, 14.178], [8.249, 13.012, 1.594], [4.603, 8.874, 8.872], [0.714, 13.386, 10.587], [14.083, 2.689, 4.16], [11.181, 5.332, 7.391], [6.131, 5.23, 7.992], [11.115, 3.414, 11.458], [6.816, 4.896, 1.793], [13.445, 3.409, 7.761], [14.116, 12.433, 1.892], [5.603, 1.984, 9.117], [5.144, 9.121, 5.9], [6.613, 1.872, 2.657], [13.538, 0.272, 13.19], [4.649, 1.638, 0.469], [1.342, 3.019, 11.126], [13.313, 10.815, 8.184], [8.176, 9.184, 2.191], [1.218, 10.523, 11.015], [10.45, 13.276, 10.199], [1.978, 7.436, 11.778], [10.512, 7.831, 13.235], [3.257, 5.797, 8.424], [9.349, 9.789, 8.11], [3.372, 12.592, 7.937], [5.702, 11.502, 9.241], [7.946, 5.713, 11.865], [11.991, 8.741, 2.492], [9.04, 6.466, 2.811], [2.622, 4.804, 12.998], [0.477, 1.648, 1.657], [0.083, 5.09, 9.556], [6.911, 1.003, 12.998], [0.669, 9.09, 5.158], [2.33, 2.911, 5.062]], "Te": [[9.729, 0.431, 12.4], [0.023, 5.694, 1.814], [13.118, 3.379, 14.044], [8.826, 1.741, 5.298], [6.368, 7.656, 13.274], [8.394, 14.813, 8.887], [2.925, 3.445, 1.772], [5.024, 0.042, 6.906], [9.077, 10.801, 10.779], [12.658, 1.613, 9.863], [1.459, 14.676, 13.855], [1.945, 14.776, 3.434], [14.487, 6.438, 5.676], [1.678, 9.842, 8.356], [8.81, 0.978, 1.065], [6.279, 13.104, 14.027], [7.246, 7.563, 9.388], [3.066, 11.72, 1.162], [10.132, 12.624, 3.872], [11.742, 7.365, 9.227], [5.878, 3.853, 11.651], [11.512, 3.702, 3.378], [14.808, 9.331, 2.402], [13.242, 12.539, 12.099], [6.053, 13.579, 3.447], [10.576, 11.951, 14.576], [7.247, 11.065, 6.655], [4.926, 0.141, 11.13], [3.762, 11.508, 11.768], [7.243, 6.598, 5.77], [9.365, 3.821, 8.999], [12.682, 0.012, 1.069], [5.157, 3.23, 5.533], [5.451, 8.647, 2.085], [12.967, 9.072, 13.743], [11.475, 8.674, 5.241], [3.491, 11.47, 5.365], [1.678, 1.643, 7.514], [2.34, 8.482, 14.39], [13.027, 0.273, 5.199], [9.013, 4.214, 14.2], [3.308, 6.916, 4.26], [14.372, 13.425, 8.057], [10.873, 12.168, 7.422]]}}, "run_times": ["melt and quench on a learned NEP in LAMMPS, and an anneal on PET-MAD-S 1.6, 6 runs (98 to 102 atoms): 828 to 1,174 s each on 4 vCPUs (AMD EPYC).", "r²SCAN+rVV10 relaxation in VASP, 6 runs (98 to 102 atoms): 558 to 2,395 s each on 16 vCPUs (AMD EPYC, Intel Xeon).", "r²SCAN response to a field in VASP, 3 runs (98 to 102 atoms): 3,381 to 5,662 s each on 16 vCPUs (AMD EPYC, Intel Xeon).", "r²SCAN+rVV10 force constants in VASP, 3 runs (98 to 102 atoms): 651 to 887 s each on 16 vCPUs (Intel Xeon).", "r²SCAN+rVV10 elastic constants in VASP, 6 runs (98 to 102 atoms): 874 to 1,931 s each on 16 vCPUs (AMD EPYC, Intel Xeon).", "HSE06 levels in VASP, 4 runs (98 to 102 atoms): 143 to 277 s each on 16 vCPUs (Intel Xeon).", "r²SCAN optical spectrum in VASP, 4 runs (98 to 102 atoms): 367 to 906 s each on 16 vCPUs (AMD EPYC, Intel Xeon).", "r²SCAN response to a field in VASP, with no result: 122 s on 16 vCPUs (AMD EPYC)."]}